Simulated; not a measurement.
{"formula": "ZrIr3", "space_group": "Pm-3m", "property": "vacancy", "of": {"defect": "Ir vacancy", "charge": 0}, "method": {"name": "r²SCAN supercell, relaxed in a fixed cell", "program": "dft", "known_error": "In 25 pure metals the vacancy's energy was 0.3 eV from the measured one on average and up to 1.1 eV off; no alloy or metallic compound was checked, and of magnetic compounds only two oxides, whose O vacancies were 0.3 and 0.9 eV too high."}, "notes": ["It is in a supercell of 48 atoms that repeats every 9.7 Å.", "In the compound the chemical potential of Ir is at most its element's, and wherever it is lower, the vacancy costs less by as much.", "The values leave out spin–orbit coupling."], "values": {"formation_energy_with_its_atom_put_in_its_element_eV": 2.89, "the_same_with_no_atom_moved_eV": 3.03, "element_as": "fcc Ir (space group Fm-3m)", "change_of_net_moment_muB": 0.0}, "structure": {"cell": {"a": 3.955}, "sites": [["Zr", "1a", 0, 0, 0], ["Ir", "3c", 0, 0.5, 0.5]], "relaxed_in": "r²SCAN", "starting_structure": "a measured one from the Crystallography Open Database"}, "ground_state": {"method": "r²SCAN", "program": "dft", "energy_above_hull_meV_per_atom": 0, "magnetic_order": "none"}, "notes_on_the_results": {"notes": ["Relaxing moves the nearest atoms: 4 Zr by 0.07 Å inwards; 8 Ir by 0.02 Å outwards.", "A learned potential (PET-OMat) gave DFT its first guess, and found no other low minimum by pushing the atoms around this vacancy."]}, "run_times": {"this_property": ["The learned potential PET-OMat, relaxations of a supercell with a vacancy (47 atoms, 1 defect position): 25 s on 16 vCPUs (AMD EPYC).", "r²SCAN relaxation in a fixed cell, 2 runs (3×3×3 k-mesh, 4 steps): 35 s (47 atoms) and 48 s (48 atoms) on 16 vCPUs (AMD EPYC).", "r²SCAN single point, 4 runs (47 atoms): from 28 s (3×3×3 k-mesh) to 3.0 min (6×6×6 k-mesh) on 16 vCPUs (AMD EPYC), summing to 5.9 min.", "r²SCAN single point, 2 runs (4 atoms): 7 s (324 k-points) and 25 s (2,592 k-points) on 4 vCPUs (AMD EPYC).", "Together these used 2.1 vCPU-hours.", "Its runs, timed or not, include those on the perfect crystal, but not any shared ones behind its element's energy."]}}